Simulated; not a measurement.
{"formula": "Sb3AsS6", "space_group": "P2_1/m", "property": "orbital make-up of the electronic states", "method": {"name": "r²SCAN+rVV10, with Löwdin's projections of the states", "program": "our DFT code", "known_error": "In our tests on 61 crystals, our DFT code and VASP agreed within 0.05 eV on a centre and 1 point on a share nine times in ten, but another choice of orbitals often changes a share by 10 to 60% of itself, and typically moves a centre by 0.1 eV, or by 0.3 for an early metal's d and 0.7 for a metal's p."}, "notes": ["Our DFT code projects the states on free atoms' orbitals, made orthogonal by Löwdin's method, and our own script averages over energy, so counts and shares are approximate.", "A shell's centre is the mean energy of the middle 80% of its filled states, over all its element's atoms, and its marks are the means around their 10% and 90% points. Its count includes its share of the bonds, so a formally empty shell has one too.", "Energies are from the valence-band top, and states are counted down to −17 eV. A shell may have gaps between its marks, so its centre is a mean and needn't be a level. Weight in a distant band can pull a mark far out, and the centre too.", "The shares of the highest filled and the lowest empty state are means over any states that are degenerate with them. Those within 0.3 eV can differ, since a flatter band nearby can outweigh that state.", "The rest of the states lies in shells that aren't named, such as most elements' outer s, or in no orbital, as between the atoms.", "These states are calculated without spin–orbit coupling, which would split Sb 5p."], "caution": "The crystal's structure or ground state is in some doubt; see the notes after the results.", "values": {"filled_shells": {"Sb 5s": {"electrons_per_atom": 1.9, "centre_eV": -8.53, "lower_mark_eV": -13.9, "upper_mark_eV": -1.4}, "Sb 5p": {"electrons_per_atom": 2.4, "centre_eV": null, "lower_mark_eV": null, "upper_mark_eV": -2.0}, "As 4s": {"electrons_per_atom": 1.9, "centre_eV": -10.77, "lower_mark_eV": -15.4, "upper_mark_eV": -2.9}, "As 4p": {"electrons_per_atom": 2.6, "centre_eV": null, "lower_mark_eV": null, "upper_mark_eV": -2.1}, "S 3p": {"electrons_per_atom": 4.5, "centre_eV": -3.15, "lower_mark_eV": -6.7, "upper_mark_eV": -1.1}}, "shares_within_0.3_eV_of_the_valence_band_top_percent": {"S 3p": 74, "Sb 5s": 18, "Sb 5p": 4, "As 4p": 1, "the rest": 3}, "shares_within_0.3_eV_of_the_conduction_band_bottom_percent": {"As 4p": 43, "S 3p": 20, "Sb 5p": 15, "Sb 5s": 2, "As 4s": 1, "the rest": 19}, "shares_of_the_highest_filled_state_percent": {"S 3p": 75, "Sb 5s": 18, "Sb 5p": 4, "the rest": 2}, "shares_of_the_lowest_empty_state_percent": {"As 4p": 44, "Sb 5p": 16, "S 3p": 15, "Sb 5s": 2, "As 4s": 1, "the rest": 21}}, "structure": {"cell": {"a": 11.355, "b": 3.761, "c": 11.848, "beta": 102.1}, "sites": [["Sb", "2e", 0.0616, 0.25, 0.1459], ["Sb", "2e", 0.4484, 0.25, 0.6696], ["Sb", "2e", 0.8478, 0.25, 0.4209], ["As", "2e", 0.6818, 0.25, 0.9557], ["S", "2e", 0.1076, 0.25, 0.4256], ["S", "2e", 0.114, 0.25, 0.9549], ["S", "2e", 0.2736, 0.25, 0.7514], ["S", "2e", 0.4476, 0.25, 0.111], ["S", "2e", 0.6315, 0.25, 0.4755], ["S", "2e", 0.7678, 0.25, 0.7962]], "relaxed_in": "r²SCAN+rVV10", "starting_structure": "a calculated one from the Alexandria database"}, "ground_state": {"method": "r²SCAN+rVV10", "program": "our DFT code", "energy_above_hull_meV_per_atom": 73, "magnetic_order": "none"}, "notes_on_the_results": {"notes": ["Part of Sb 5p lies far down, among the s bands, which pull its lower mark down to −12.9 eV, and can pull its centre too, which comes out at −4.90 eV, so neither is given as a value.", "Part of As 4p lies far down, among the s bands, which pull its lower mark down to −12.6 eV, and can pull its centre too, which comes out at −5.11 eV, so neither is given as a value.", "The remaining notes are on the crystal's structure and ground state.", "The crystal's relaxation moved far from the starting structure.", "Started from a learned potential's guess instead, DFT relaxes the crystal into another form, with space group P2_1/m and 25.17 Å³ per atom, which is 9 meV per atom lower.", "Another structure of this formula, one from the Materials Project in space group Pmc2_1, lies 52 meV per atom below the crystal.", "In r²SCAN+rVV10, a gap as narrow as this crystal's is often half the real one, or less."]}, "run_times": {"this_property": ["Our DFT code, r²SCAN+rVV10 single point with density of states (20 atoms, 72 k-points, 375-point k-mesh for the density of states): 54 s on 16 vCPUs (AMD EPYC)."]}}